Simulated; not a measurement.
{"title": "Further dissociation, on bare W(110): first SiH₄ dissociates at its bond to H; then the fragment gives H to the face; and in this step the fragment gives H to the face", "sort": "further dissociation", "process": "Steps of this sort occur in chemical vapour and atomic layer deposition. These molecules and this surface are one of many combinations that were calculated for comparison, and need not be a working process.", "equation": "SiH₂* → SiH* + H*", "notation": "A star marks what is bound to the surface.", "surface": "bare W(110), carrying the product of SiH₄ → SiH₃* + H*, and then of SiH₃* → SiH₂* + H*. Its Si atom is bonded to four W of the face's own", "molecules": ["SiH₄, silane"], "series": [{"series": "on several surfaces: first SiH₄ dissociates at its bond to H; then the fragment gives H to the face; and in this step the fragment gives H to the face", "what_changes": "the surface", "here": "bare W(110)"}, {"series": "on bare W(110): SiH₄ loses one H after another, the first as it arrives from the gas", "what_changes": "the number of ligands already lost", "here": 2}], "method": {"slab": "The slab was cut from the bulk crystal, with 4 atomic layers. The lowest 2 are held at the bulk's places. The cell has r²SCAN+rVV10's own lattice constants. For this record DFT relaxed all but the 32 held atoms of the slab's 69 (W₆₄SiH₄), in a periodic cell of 10.95 by 10.95 Å at 109° (1.13 nm²) that is 22.5 Å high.", "dft": "Plane-wave PAW DFT in our DFT code, with a cutoff of 510 eV (around which the plane waves fade out), a 3×3 mesh of k-points centred on Γ, Gaussian smearing of 0.2 eV and a dipole correction. Structures were converged on r²SCAN+rVV10's own forces, to 0.03 eV/Å unless a doubt says otherwise, by our optimiser, in which a learned potential only chooses the next point. Each energy is then a single point with a search for lower electronic states, magnetic ones included. The values in rev-vdW-DF2 and RPBE are such single points on r²SCAN+rVV10's structures, and not those methods' own minima or saddles. RPBE has no dispersion term, so can put a state that dispersion binds, as it does a large adsorbed molecule, far too high.", "search": "Paths were searched with the potential PET-MAD (PET-MAD-S 1.6, learned from r²SCAN without spin), with D3(BJ) added. From 6 choices of reacting atoms it relaxed 202 poses with the bonds half made, tried to climb from 17 of them to saddles, and drove the bonds from 20 other starts, and found 23 paths, repeats included. The choices were of these sorts: towards a WH bonded to one Si and ten W; towards a W atom bonded to ten W; towards a W atom bonded to one Si and ten W. A second learned potential made 133 further searches for saddles. The path that is given began as the second potential's proposal. 8 of the lowest paths were then tried in DFT. The record gives one that runs downhill from the gas if there is one, and otherwise the lowest, preferring those without side reactions. Each saddle has a negative curvature in DFT, and was followed down on both sides. A lower path, or another reaction altogether, may exist.", "zero_point_terms": "They are harmonic, from the vibrations of 8 atoms at and around the reacting bonds, with all the others held. Each is for r²SCAN+rVV10's own states, and needn't suit a method whose value is between others.", "warnings": "The optimiser's points go through the program's interface for dynamics, which can warn of a trajectory's energy whenever the search jumps to an unrelated structure. A real change of electronic state at a given structure shows against its single point, and is then listed as a doubt."}, "known_errors": ["This sort of step hasn't been checked against measurements. Where 17 of our saddles' energies from the gas were set against experiments, mostly for small molecules on silicon and metals, r²SCAN+rVV10 was off by 0.38 eV on average (70% of their mean size), and too low in 16. On the same structures the error was 0.30 eV (55%) in rev-vdW-DF2, 0.28 eV (51%) in RPBE.", "In 97 random steps of this kind, searched with one potential, a second search with twice the tries found a path more than 0.1 eV lower, or one with no barrier, in 16, where barriers averaged 0.9 eV. Three slower ones hadn't ended, and neither search can find a mechanism that wasn't among its routes.", "On our structures, mostly of non-metals, VASP's single points repeated 133 of r²SCAN+rVV10's barriers to 0.008 eV on average (1% of their mean size), and 159 reaction energies to 0.012 eV (1%). A finer k-mesh moved such values by under 0.01 eV on average (under 1%), and by 0.17 eV at most.", "Energies are electronic ones, extrapolated to no smearing, with no zero-point, thermal or entropy terms and no spin–orbit coupling. They hold for this slab and coverage, and the slab's size wasn't varied for this case."], "reacting_bonds": {"site_and_mechanism": "towards a W atom bonded to one Si and ten W (as the search began, since a pair that it drew together doesn't meet on the path)", "bonds_to_break": ["Si65–H68"], "pairs_that_the_search_drew_together": ["H68–W61"]}, "outcome": "One saddle was found on the path.", "values": [{"quantity": "barrier", "definition": "The energy of the saddle less that of the surface before the step.", "eV": {"r²SCAN+rVV10": 0.02, "rev-vdW-DF2": 0.03, "RPBE": 0.03}, "agreement": "The slab's 2 methods with dispersion span 0.01 eV.", "zero_point_term_to_add_eV": {"r²SCAN+rVV10": -0.05}}, {"quantity": "reverse barrier", "definition": "The energy of the saddle less that of the path's end.", "eV": {"r²SCAN+rVV10": 0.47, "rev-vdW-DF2": 0.41, "RPBE": 0.39}, "agreement": "The slab's 2 methods with dispersion span 0.06 eV, or 13% of r²SCAN+rVV10's value.", "zero_point_term_to_add_eV": {"r²SCAN+rVV10": -0.05}}, {"quantity": "reaction energy", "definition": "The energy of the path's end less that of the surface before the step. It's negative where the step releases energy. The product is the minimum in which this path ends, and may not be the lowest.", "eV": {"r²SCAN+rVV10": -0.44, "rev-vdW-DF2": -0.38, "RPBE": -0.36}, "agreement": "The slab's 2 methods with dispersion agree on the sign, and span 0.06 eV, or 14% of r²SCAN+rVV10's value. RPBE, without dispersion, has the same sign as r²SCAN+rVV10.", "zero_point_term_to_add_eV": {"r²SCAN+rVV10": 0.0}}], "rate_constants": {"about": "log₁₀ of rates in s⁻¹ over one saddle at one site, by harmonic transition-state theory. Each takes its method's energies, and r²SCAN+rVV10's quantum vibrations of the atoms that the zero-point terms cover, with those under 50 cm⁻¹ raised to that. The spread is that of the methods with dispersion. It isn't the whole error, since tunnelling, other paths, anharmonic motion and the other atoms' entropy are left out. None is given where a barrier is too low for the theory, or from a molecule that the method binds by under 3kT. They haven't been checked against measurements, and aren't rates of growth or etching.", "tables": [{"of": "Backwards from the path's end over the saddle.", "rates": [{"celsius": 100, "log10_per_second": {"r²SCAN+rVV10": 7.2, "rev-vdW-DF2": 8.0, "RPBE": 8.3}, "spread_in_decades": 0.8}, {"celsius": 200, "log10_per_second": {"r²SCAN+rVV10": 8.6, "rev-vdW-DF2": 9.2, "RPBE": 9.4}, "spread_in_decades": 0.6}, {"celsius": 300, "log10_per_second": {"r²SCAN+rVV10": 9.4, "rev-vdW-DF2": 9.9, "RPBE": 10.1}, "spread_in_decades": 0.5}, {"celsius": 400, "log10_per_second": {"r²SCAN+rVV10": 10.0, "rev-vdW-DF2": 10.4, "RPBE": 10.6}, "spread_in_decades": 0.4}]}]}, "notes": ["A separate search over sites and conformers found no product of this equation alone that lies more than 0.05 eV below this path's."], "states": {"about": "All of these are r²SCAN+rVV10's, unless a key names another method. An atom's number is its place in the cell, and a bonded neighbour is any atom within about 1.3 times the sum of the covalent radii, which at a saddle can be a mere contact. Energies count from the surface before the step, with any arriving gas far away. An imaginary wavenumber is from DFT's curvature along a direction that the optimiser's model gave, so its size is a lower limit. Stiff vibrations are the harmonic ones above 1300 cm⁻¹, of the atoms around the reacting bonds alone. A d band's centre is taken from 10 eV below the Fermi level to 5 eV above. The dipole is the whole cell's, and is positive where its positive end is on top.", "in_order": [{"state": "the surface before the step", "is": "a minimum", "energy_eV": 0.0, "lengths_Å": {"Si65–H68": 1.73, "H68–W61": 3.23}, "stiff_vibrations_per_cm": [1315, 1645, 2195], "bonded_neighbours_Å": {"W61": "10 W at 2.71 to 3.20, Si65 2.98", "Si65": "H69 1.49, H68 1.73, W64 2.46, W49 2.48, W52 2.74, W61 2.98", "H68": "Si65 1.73, W49 1.82"}, "bader_charges_e": {"W61": 0.07, "Si65": 0.74, "H68": -0.56}, "work_function_eV": 4.8, "d_band_centres_from_the_fermi_level_eV": {"W61": -0.27}, "dipole_e_Å": 0.17}, {"state": "the path's start", "is": "a minimum", "energy_eV": 0.0, "lengths_Å": {"Si65–H68": 1.73, "H68–W61": 3.24}}, {"state": "the saddle", "is": "a saddle", "energy_eV": 0.02, "lengths_Å": {"Si65–H68": 1.93, "H68–W61": 2.87}, "imaginary_wavenumber_per_cm": 452, "stiff_vibrations_per_cm": [1325, 1695, 2192], "bonded_neighbours_Å": {"W61": "10 W at 2.69 to 3.20, Si65 2.97", "Si65": "H69 1.49, W64 2.46, W49 2.46, W52 2.71, W61 2.97", "H68": "W49 1.80"}, "bader_charges_e": {"W61": 0.09, "Si65": 0.54, "H68": -0.4}, "work_function_eV": 4.81, "dipole_e_Å": 0.16}, {"state": "the path's end", "is": "a minimum", "energy_eV": -0.44, "lengths_Å": {"Si65–H68": 3.36, "H68–W61": 3.68}, "stiff_vibrations_per_cm": [1317, 2172], "bonded_neighbours_Å": {"W61": "10 W at 2.72 to 3.18, Si65 2.84", "Si65": "H69 1.49, W64 2.45, W49 2.46, W52 2.76, W61 2.84", "H68": "W50 1.92, W49 1.98, W54 2.05"}, "bader_charges_e": {"W61": 0.11, "Si65": 0.34, "H68": -0.48}, "work_function_eV": 4.87, "dipole_e_Å": 0.13, "other_bonds_since_the_reactants": "W50–H68 and W54–H68 formed"}]}, "structures": {"about": "Positions in Å of the reacting groups and the atoms that hold them, with the vacuum along +z. The slab is periodic in its plane, so two bonded atoms may be printed a cell apart. The minima and saddles are r²SCAN+rVV10's.", "the path's start": "W49 3.66 5.23 12.68; W50 2.73 7.77 12.64; W52 4.53 2.56 12.74; W54 5.47 7.76 12.62; W61 0.91 5.13 12.70; W64 1.79 2.55 12.66; Si65 2.84 3.78 14.52; H68 3.60 5.34 14.49; H69 2.79 3.79 16.00", "the saddle": "W49 3.67 5.24 12.67; W50 2.73 7.75 12.66; W52 4.53 2.58 12.76; W54 5.48 7.76 12.62; W61 0.89 5.13 12.69; W64 1.79 2.55 12.66; Si65 2.84 3.80 14.49; H68 3.17 5.70 14.34; H69 2.77 3.92 15.97", "the path's end": "W49 3.69 5.24 12.68; W50 2.72 7.77 12.65; W52 4.52 2.59 12.75; W54 5.48 7.74 12.64; W61 0.93 5.14 12.72; W64 1.78 2.53 12.65; Si65 2.76 3.84 14.47; H68 4.01 6.87 13.76; H69 2.73 3.90 15.96"}, "run_times": ["search for the lowest product with the learned potential PET-MAD and D3(BJ), 3 runs (69 atoms): 123 to 160 s each on 16 vCPUs (AMD EPYC, Intel Xeon).", "first guesses at the step's saddles with the learned potential PET-MAD and D3(BJ), 3 runs (69 atoms): 139 to 227 s each on 16 vCPUs (AMD EPYC, Intel Xeon).", "relaxations with a learned potential, and not DFT, 3 runs (69 atoms): 12 to 45 s each on one shared H100.", "checks of the proposed structures with the learned potential PET-MAD and D3(BJ), 4 runs (69 atoms): 13 to 42 s each on 8 vCPUs (AMD EPYC, Intel Xeon).", "r²SCAN+rVV10 relaxation in our DFT code, with the learned potential PET-MAD choosing the steps, 15 runs (64 to 69 atoms): 85 to 368 s each on 16 vCPUs (AMD EPYC, AMD EPYC 9755, Intel Xeon, Intel Xeon 6975P-C).", "r²SCAN+rVV10 single point in our DFT code, with a search for lower electronic states, 18 runs (64 to 69 atoms): 417 to 1,552 s each on 16 vCPUs (AMD EPYC, Intel Xeon, Intel Xeon Platinum 8375C).", "r²SCAN+rVV10 relaxation of a molecule in our DFT code, with the learned potential PET-MAD choosing the steps (5 atoms): 16 s on 8 vCPUs (AMD EPYC).", "r²SCAN+rVV10 single point of a molecule in our DFT code, with a search for lower electronic states (5 atoms): 19 s on 8 vCPUs (AMD EPYC).", "search for the step's paths with the learned potential PET-MAD and D3(BJ) (69 atoms): 973 s on 16 vCPUs (AMD EPYC).", "searches for saddles and their ends with a learned potential, and not DFT, 3 runs (69 atoms): 4 to 77 s each on one shared H100.", "turning groups about their bonds, with no energies: 2 s on 4 vCPUs (AMD EPYC).", "r²SCAN+rVV10 search for saddles and their ends in our DFT code, with the learned potential PET-MAD choosing the steps (69 atoms): 3,145 s on 16 vCPUs (AMD EPYC).", "rev-vdW-DF2 single point in our DFT code, with a search for lower electronic states (69 atoms): 256 s on 16 vCPUs (AMD EPYC).", "RPBE single point in our DFT code, with a search for lower electronic states (69 atoms): 371 s on 16 vCPUs (AMD EPYC).", "rev-vdW-DF2 single points on 2 structures in our DFT code, with a search for lower electronic states (69 atoms): 493 s on 16 vCPUs (AMD EPYC).", "RPBE single points on 2 structures in our DFT code, with a search for lower electronic states (69 atoms): 672 s on 16 vCPUs (Intel Xeon).", "r²SCAN+rVV10 force constants by finite differences in our DFT code, 3 runs (69 atoms): 1,264 to 2,246 s each on 16 vCPUs (AMD EPYC, Intel Xeon)."]}